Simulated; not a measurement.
{"formula": "BaLu2Se4", "space_group": "Pnma", "property": "effective masses", "method": {"name": "r²SCAN+rVV10 without spin–orbit coupling or phonons, as the bare bands' conductivity masses, averaged over each edge's carriers at 300 K", "program": "The DFT code and BoltzTraP2 26.3.1", "known_error": "In our tests against HSE06 with spin–orbit coupling, r²SCAN's mean masses were 8% off for the electrons of 12 semiconductors and 13% off for the holes of nine, which were mostly too light."}, "notes": ["A carrier's mass is the harmonic mean over directions.", "The distance to the next band is the least at one k-point, among the states within 0.1 eV of the edge.", "The remaining notes are on the crystal's structure and ground state.", "The gap in r²SCAN+rVV10 is typically 20 to 30% too narrow, by our tests."], "values": {"electron_mass_mₑ": 0.44, "electron_masses_by_direction_mₑ": {"along b": 0.24, "along c": 0.57, "along a": 0.99}, "electron_density_of_states_mass_mₑ": 0.51, "effective_density_of_conduction_states_at_300_K_per_cm3": 9e+18, "conduction_bottom_at": "Γ", "distance_to_the_next_conduction_band_eV": 0.3, "hole_mass_mₑ": 0.66, "hole_masses_by_direction_mₑ": {"along a": 0.31, "along c": 1.3, "along b": 1.9}, "hole_density_of_states_mass_mₑ": 0.99, "effective_density_of_valence_states_at_300_K_per_cm3": 2.5e+19, "valence_top_at": "Γ", "distance_to_the_next_valence_band_eV": 0.04}, "structure": {"cell": {"a": 12.615, "b": 4.099, "c": 14.857}, "sites": [["Ba", "4c", 0.2396, 0.25, 0.1661], ["Lu", "4c", 0.0618, 0.25, 0.3914], ["Lu", "4c", 0.0797, 0.25, 0.901], ["Se", "4c", 0.0859, 0.25, 0.5759], ["Se", "4c", 0.2947, 0.25, 0.8426], ["Se", "4c", 0.3761, 0.25, 0.5252], ["Se", "4c", 0.4745, 0.25, 0.2834]], "relaxed_in": "r²SCAN+rVV10", "starting_structure": "a measured one from the Crystallography Open Database"}, "ground_state": {"method": "r²SCAN+rVV10", "program": "dft", "energy_above_hull_meV_per_atom": 0, "magnetic_order": "none"}, "run_times": {"this_property": ["r²SCAN+rVV10 single point with band energies, 6 runs (28 atoms, 12 k-points): from 19 s (bands at 24 k-points) to 4.2 min (bands at 320 k-points) on 16 vCPUs, summing to 11 min.", "r²SCAN+rVV10 single point with band energies (28 atoms, 12 k-points, bands at 1 k-point): 34 s on 4 vCPUs (Intel Xeon).", "BoltzTraP2, band interpolation and Boltzmann transport (28 atoms, 8 bands, 517 irreducible k-points): 7 s on 4 vCPUs (Intel Xeon).", "Together these used 2.9 vCPU-hours."]}}